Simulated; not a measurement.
{"what": "Modifying a surface, as before an etch: O replaced by 2 Cl, on bare monoclinic WO₃(001)", "coverage": "1 exchange in the cell, which is 0.9 per nm², or 1/2 for each (1×1) cell of the unreconstructed face", "series": "The coverage changes, through 1, 2, 3, 4 and 6 in the cell.", "method": "Plane-wave PAW DFT in our DFT code, with a smooth cutoff centred on 570 eV, a Γ-centred 2×2 mesh, a dipole correction, and Gaussian smearing of 0.02 eV, extrapolated to zero. Slabs and gases were relaxed in r²SCAN+rVV10. RPBE, rev-vdW-DF2 and HSE06 are single points on the r²SCAN+rVV10 structures and lattice, and of those only rev-vdW-DF2 has dispersion. The cell keeps the untreated lattice, so a modified layer can be strained. Energies have no zero-point, thermal or spin–orbit terms, and none is a barrier. Each slab's energy had a search for lower electronic states, spin-polarised ones included (a lighter one in HSE06). Each gas is the lowest of a few shapes, in each functional's own lowest spin, which needn't be the measured ground state.", "starting_surface": "W₃₂O₉₆, over 108.5 Å². The slab was cut from the bulk crystal, with 4 layers of octahedra, of which the lowest 2 are held. Half of the outer W keep their upright O. Its back is bare and relaxed. The crystal's relaxed lattice is up to 2.5% from the measured one (Acta Cryst. B 25, 1420), and the slab's W planes lie 3 to 4% further apart than in that relaxed crystal.", "search": "Basin hopping with short anneals, on the learned potentials PET-MAD-XS and PET-MAD-S (1.6), which have no spin, tried 4,986 structures, with the added atoms on the surface, in its bonds and beneath it. The lowest structures with other added elements were also tried here, first on a learned potential. The surface's own atoms could move, but none was added or lost beyond the exchange, which fixes only the net composition. A structure didn't count if a molecule had come off, if two like added atoms had bonded, if one lay among the held atoms, or if it stood over 6 Å above the starting top. DFT calculated 14 of them and relaxed 5, with PET-MAD-S choosing the optimiser's steps. The lowest in this cell needn't be the real surface's form, nor one that it can reach.", "known_errors": "This surface's values haven't been checked against measurements. On elemental metals, r²SCAN+rVV10 overbound 14 measured adatoms by a mean 12% of their bonds (0.41 eV), and RPBE erred by 5%. Against nine measured enthalpies of reactions among main-group gases, the bare electronic energies were off by a mean 2% (0.16 eV) in r²SCAN+rVV10, 8% in RPBE, 5% in rev-vdW-DF2 and 2% in HSE06. Against four of tungsten's fluorides, which also lack spin–orbit coupling, r²SCAN+rVV10 overbound by a mean 7% (0.9 eV). Removal energies haven't been checked against measurements, and aren't etch rates. They can jump by several eV between coverages, with how well the hole heals. Of about 1,600 whose remaining atoms another calculation also reached, a fifth were over 10% lower with the rest in its lowest known form. RPBE's removal energies can be far below the others'. In one test each on Si, TiN and HfO₂, relaxing the slabs in RPBE at its own volume raised them by 1, 5 and 19% (up to 0.65 eV), which closed under a fifth of that difference. A second search, twice as hard and from another seed, ended over 0.05 eV a cell above or below the first in 3 of 78 plain overlayers, and in 33 of 76 rebuilt layers. Those 33 differed by a median 3% of the mean reaction energy (0.04 eV), and four by over 10%. On the same structures and one k-point, VASP differed from our DFT code by a mean 0.7% in both 173 reaction energies (0.01 eV) and 100 removal energies (0.03 eV).", "lowest_structure_in_r²SCAN+rVV10": "The added atoms lie on the surface, and break none of its back bonds.", "reaction_energies_eV (negative is downhill)": [{"reaction": "O(surface) + 2 HCl(g) → 2 Cl(surface) + H₂O(g)", "mean_from_the_starting_surface": {"r²SCAN+rVV10": -0.43, "RPBE": 0.58, "rev-vdW-DF2": -0.28, "HSE06": 0.11}, "methods_on_its_sign": "they disagree, though the two with dispersion agree"}, {"reaction": "O(surface) + Cl₂(g) → 2 Cl(surface) + 1/2 O₂(g)", "mean_from_the_starting_surface": {"r²SCAN+rVV10": 0.13, "RPBE": 1.13, "rev-vdW-DF2": 0.42, "HSE06": 0.77}, "methods_on_its_sign": "they agree"}], "taking_off_an_atom": {"about": "The energy to take one atom of the surface into the gas, alone or with ligands from within 5 Å. PET-MAD-S ranked up to 12 unlike atoms that have enough within that reach, mostly with only their own and the nearest others, and DFT relaxed what the easiest of those left behind. That had no further search, so each value is an upper bound on its reaction's energy in this cell. A lone atom was taken from a modified site. Bonds and moves are net changes, since a like atom can drop into the hole. Only these products were tried.", "from_this_surface": [{"leaves_as": "WO₂Cl₂(g)", "its_unpaired_electrons_in_r²SCAN+rVV10": 0, "energy_eV": {"r²SCAN+rVV10": 4.14, "RPBE": 0.92, "rev-vdW-DF2": 3.49, "HSE06": 2.59}, "methods_on_the_sign": "they agree", "bonds_cut": {"W–O": 5, "W–Cl": 1}, "its_ligands": "It had 3 of its 4 ligands, and took 1 from other atoms.", "atoms_tried": 2, "largest_move_of_the_rest_Å": 0.87}]}, "the_modified_layer": {"about": "All in r²SCAN+rVV10, as means over each group. For the surface's own atoms, two numbers are the values before and after the modification. Bonds are judged by distance. A back bond joins two of the starting surface's atoms, other than H and terminal groups, and counts as broken once it's 25% longer or another atom has gone into it. ICOHP (more negative for a stronger covalent bond, and not a bond energy) and the bond order ICOBI come from our DFT code's own, still provisional projection, and compare only between bonds of the same elements. Bader's charges are left out where their basins are in doubt. Löwdin's depend on the projection, and show only trends.", "added_atoms": [{"atoms": "2 Cl, bonded to 1 W", "height_over_those_Å": 2.28, "Bader_charge_e": -0.5, "Löwdin_charge_e": -0.27, "Cl–W": {"length_Å": 2.325, "range_Å": [2.26, 2.39], "ICOHP_eV": -4.91, "ICOBI": 0.83}}], "lowest_and_highest_added_atom_over_the_starting_top_Å": [0.05, 0.22], "mean_distance_to_the_nearest_like_added_atom_Å": {"Cl": 4.15}, "the_surface's_atoms": [{"atoms": "2 W, bonded to 1 Cl of the added atoms", "rise_Å": -0.1, "Bader_charge_e": [3.12, 3.1], "change_of_Löwdin_charge_e": -0.1, "back_bonds_an_atom": {"before": 5.0, "kept": 5.0}, "kept_back_bonds": {"to": "O", "length_Å": [1.929, 1.907], "ICOHP_eV": [-6.62, -6.85], "ICOBI": [0.837, 0.877]}}], "broken_back_bonds_in_the_cell": 0}, "levels_eV": {"about": "The edges are the highest filled and lowest empty levels on the mesh, from the vacuum over the top face. The whole slab's are often states of its untreated back, so the upper half's take only levels with a third or more of their weight above about the starting slab's middle, and can jump by 1 eV or more as a level crosses that share. They are a thin slab's, which may be surface states, and aren't the bulk's ionisation energy or electron affinity.", "edges": {"r²SCAN+rVV10": {"before": {"whole_slab": [-8.25, -6.91], "upper_half": [-8.25, -6.83]}, "after": {"whole_slab": [-7.95, -7.21], "upper_half": [-7.95, -6.73]}}, "HSE06": {"before": {"whole_slab": [-9.0, -6.79], "upper_half": [-9.0, -6.71]}, "after": {"whole_slab": [-8.55, -7.1], "upper_half": [-8.55, -6.59]}}}, "rise_of_the_vacuum_level_over_the_held_atoms'_potential": {"r²SCAN+rVV10": 0.3, "RPBE": 0.3, "rev-vdW-DF2": 0.26, "HSE06": 0.3}}, "other_structures": {"others_that_r²SCAN+rVV10_relaxed_to_within_0.01_to_0.2_eV_a_cell": 2, "some_with_other_sites_or_bonds (which needn't be the next lowest)": [{"r²SCAN+rVV10_energy_above_this_one_eV_a_cell": 0.5, "added_atoms": "1 Cl bonded to 1 W; 1 Cl bonded to 2 W, with at least one of those over 0.6 Å above it. Broken bonds of the surface's own: 0."}]}, "structure": {"about": "Relaxed in r²SCAN+rVV10, in Cartesian Å, and without its 98 deepest atoms.", "cell": [[10.416, 0.0, 0.0], [-0.042, 10.416, 0.0], [0.0, 0.0, 35.0]], "added": ["Cl 1.75 8.22 18.07", "Cl 4.55 0.90 17.89"], "others": ["O 1.51 3.48 17.86", "O 6.54 8.70 17.78", "O 6.92 3.15 17.75", "W 1.64 3.55 16.18", "O 8.09 5.03 16.15", "W 6.89 3.62 16.13", "W 6.81 8.75 16.12", "O 5.37 4.70 16.10", "O 8.06 10.25 16.09", "O 2.82 5.06 16.06", "O 8.40 7.57 16.01", "O 0.16 9.83 15.99", "O 2.80 10.16 15.93", "W 1.65 8.82 15.89", "O 3.14 2.42 15.85", "O 0.51 1.99 15.78", "O 0.16 4.69 15.76", "O 5.74 7.20 15.64", "O 5.45 9.87 15.54", "W 4.37 1.05 15.51", "O 8.37 2.41 15.51", "O 3.15 7.57 15.47", "O 0.53 7.23 15.44", "W 9.43 0.95 15.41", "O 5.80 2.15 15.40", "W 9.45 6.18 15.39", "W 4.24 6.10 15.38", "O 1.89 3.64 13.87", "O 1.62 9.06 13.86"]}, "run_times": ["r²SCAN+rVV10 relaxation of the starting surface in our DFT code, with other functionals' single points (128 atoms): 674 s on 16 vCPUs (AMD EPYC).", "r²SCAN+rVV10 relaxations of a gas in our DFT code, with other functionals' single points, 5 runs (2 to 5 atoms): 93 to 800 s each on 8 vCPUs (AMD EPYC, Intel Xeon).", "relaxations with the treatment undone, on the learned potential PET-MAD-S (1.6): 135 s on 16 vCPUs (AMD EPYC 9755).", "HSE06 single points in our DFT code, from r²SCAN+rVV10's states, 2 runs (124 to 128 atoms): 51 to 117 s each on one H100.", "basin hopping on the learned potentials PET-MAD-XS and PET-MAD-S (1.6), 2 runs (129 atoms): 1,284 to 1,852 s each on 16 vCPUs (AMD EPYC).", "r²SCAN+rVV10 relaxations of a coverage's candidates in our DFT code, with other functionals' single points, 2 runs (129 atoms): 2,038 to 2,230 s each on 16 vCPUs (AMD EPYC, Intel Xeon 6975P-C).", "relaxations with a learned potential, and not DFT, 2 runs (129 atoms): 1 to 2 s each on one shared H100.", "r²SCAN+rVV10 relaxations of the surfaces that products leave behind, in our DFT code, with other functionals' single points (124 atoms): 806 s on 16 vCPUs (AMD EPYC)."]}